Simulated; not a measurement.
{"formula": "KRhHF6", "space_group": "P1", "property": "band gap", "method": {"name": "HSE06, without phonons or spin–orbit coupling", "program": "dft", "known_error": "In our one test on a magnet of a 4d or 5d metal HSE06's gap was about 2 eV wider than the measured one, and in 44 magnetic insulators of 3d metals it missed by 0.7 eV on average."}, "notes": ["The least direct gap is taken within one spin.", "An atomic sphere holds only a third to three quarters of a 4d or 5d ion's spin.", "Coordinates of k are in the reciprocal axes of the conventional cell.", "The remaining notes are on the crystal's structure and ground state.", "r²SCAN can choose the wrong magnetic order, or give one to a crystal that really has none."], "caution": "The crystal's structure or ground state is in some doubt; see the notes after the results.", "values": {"band_gap_eV": 2.37, "gap_type": "indirect, but nearly direct", "valence_top_at": "zone-boundary point k = (0.5, 0, 0)", "conduction_bottom_at": "zone-boundary point k = (0.5, 0, 0.5)", "least_direct_gap_eV": 2.39, "least_direct_gap_at": "zone-boundary point k = (0.5, 0, 0.5)", "sizes_of_the_largest_moments_within_atomic_spheres_μB": {"Rh": 0.58}}, "structure": {"cell": {"a": 4.731, "b": 5.086, "c": 5.281, "alpha": 78.22, "beta": 81.67, "gamma": 96.01}, "sites": [["K", "1a", 0, 0, 0], ["Rh", "1a", 0.5043, 0.542, 0.5454], ["H", "1a", 0.014, 0.3671, 0.3908], ["F", "1a", 0.197, 0.6168, 0.7793], ["F", "1a", 0.2165, 0.2659, 0.4701], ["F", "1a", 0.4219, 0.7782, 0.248], ["F", "1a", 0.5737, 0.2777, 0.8267], ["F", "1a", 0.756, 0.8236, 0.5984], ["F", "1a", 0.8404, 0.446, 0.3019]], "relaxed_in": "r²SCAN", "starting_structure": "a calculated one from the Alexandria database"}, "ground_state": {"method": "r²SCAN", "program": "dft", "energy_above_hull_meV_per_atom": 29, "band_gap_eV": 0.58, "magnetic_order": "ferromagnetic", "kind_of_order_is_decided_in_this_method": false}, "notes_on_the_results": {"notes": ["Both edges belong to the minority spin.", "The remaining notes are on the crystal's structure and ground state.", "The crystal's relaxation moved far from the starting structure.", "The magnetic order is undecided, since the lowest states are too close to rank with confidence.", "The ground state leaves out spin–orbit coupling, which is strong on Rh, and can change or remove the moments, and with them the order and any gap."]}, "run_times": {"this_property": ["HSE06 single point with band energies (9 atoms, 60 k-points, bands at 7 k-points, spin-polarised): 42 s on 16 vCPUs (Intel Xeon)."]}}